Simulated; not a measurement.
{"formula": "ScCo2", "space_group": "Fd-3m", "property": "relaxed structure and ground state", "method": {"name": "revPBE", "program": "dft", "in_general": "The crystal is relaxed with density functional theory in a plane-wave PAW code, using revPBE, a GGA functional, with spin. DFT starts from a learned potential's guess (PET-MAD or PET-OMat) where that lies near the starting structure, and from the starting structure too where the guess goes far. A few collinear magnetic orders are tried wherever a moment survives, and the relaxation keeps the starting symmetry unless such an order lowers it. All this is at 0 K, for perfectly ordered crystals, without zero-point energy, spin–orbit coupling, a Hubbard U or long-range dispersion forces."}, "values": {"volume_Å3_per_atom": 13.98, "density_g_per_cm3": 6.44, "formation_energy_eV_per_atom": -0.337, "band_gap_eV": 0.0, "magnetic_order": "ferromagnetic", "net_spin_moment_μB_per_formula_unit": 1.87, "largest_atomic_spin_moment_μB": 1.21}, "structure": {"origin_choice": 2, "cell": {"a": 6.95}, "sites": [["Sc", "8a", 0.125, 0.125, 0.125], ["Co", "16d", 0.5, 0.5, 0.5]], "relaxed_in": "revPBE", "starting_structure": "a measured one from the Crystallography Open Database", "before_relaxation": {"space_group": "Fd-3m", "origin_choice": 2, "cell": {"a": 6.89}, "sites": [["Sc", "8a", 0.125, 0.125, 0.125], ["Co", "16d", 0.5, 0.5, 0.5]]}}, "measured": ["Measured at an unlisted temperature: a = 6.890 Å (Voprosy Teorii i Primeneniya Redkozem Metal., Akad. Nauk SSSR 1983, 153, 1964; COD 1524430). The relaxed volume is 2.6% larger."], "notes_on_the_results": {"notes": ["Relaxed ScCo₂: space group Fd-3m, 6 atoms in the primitive cell, 13.98 Å³ per atom, 6.44 g/cm³", "Neighbours: Sc has 12 Co at 2.88 Å and 4 Sc at 3.01 Å. Co has 6 Co at 2.46 Å and 6 Sc at 2.88 Å [icosahedron].", "Formation energy: −0.337 eV per atom, from hcp Sc (space group P6_3/mmc, ferromagnetic in revPBE, unlike the real metal) and ferromagnetic hcp Co (space group P6_3/mmc).", "Magnetism: ferromagnetic, with a net moment of 1.87 μB per formula unit (μ₀M = 0.518 T). The moments within atomic spheres, whose radii are about 0.4 of each atom's shortest bond and so grow with it, are Sc −0.28, Co 1.21 μB. The opposed moments on Sc are too small to count in the order's name, and over 0.5 μB they would make it ferrimagnetic.", "This is the lowest state found from six collinear starts. On the structure relaxed from parallel spins, rougher runs with fewer k-points give the states these energies in meV per Co, by the share of Co–Co pairs that are opposed: parallel, 0; none at 2.46 Å and half at 4.26 Å (1.0 μB on only 3/4 of the Co), +31; 1/3 at 2.46 Å and 2/3 at 4.26 Å (0.7 μB on Co), +43; no moments, +51. With each relaxed and with the full k-points, the best other state lies 26 meV per Co higher.", "Band gap (revPBE): none, so it is a metal. The density of states at the Fermi level, averaged over about 0.1 eV, is 0.98 per eV per atom. Its spin polarisation is 63%, in favour of the minority spin."]}, "run_times": {"this_calculation": ["revPBE single point, 9 runs: from 3 s (6 atoms, 5×5×5 k-mesh, spin-polarised) to 25 s (12 atoms, 256 k-points, spin-polarised, light settings) on 4 vCPUs (Intel Xeon), summing to 87 s.", "revPBE relaxation (6 atoms, 8×8×8 k-mesh, spin-polarised, 6 steps): 9 s on 4 vCPUs (Intel Xeon).", "revPBE relaxation (12 atoms, 256 k-points, spin-polarised, 6 steps): 15 s on 16 vCPUs (Intel Xeon).", "revPBE single point, 2 runs (spin-polarised, light settings): 22 s (6 atoms, 7×7×7 k-mesh) and 24 s (12 atoms, 216 k-points) on 4 vCPUs (Intel Xeon).", "revPBE single point (6 atoms, 7×7×7 k-mesh, spin-polarised, light settings): 19 s on 16 vCPUs (Intel Xeon).", "revPBE single point with band energies (6 atoms, 1,024 k-points, bands at 108 k-points, spin-polarised): 9 s on 4 vCPUs (Intel Xeon).", "Together these used 19 vCPU-minutes."]}}